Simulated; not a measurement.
{"formula": "Na2Co(AsO4)(CO3)", "space_group": "P2_1/m", "property": "spin–orbit splittings at the band edges", "method": {"name": "r²SCAN with spin–orbit coupling", "program": "dft", "known_error": "In our tests on 11 semiconductors with no atom heavier than tellurium, r²SCAN's split-off energies were typically 5% under the measured ones (in Carrier and Wei, arXiv:cond-mat/0403409), while its gaps are usually too narrow, and its spin splittings have had only one test against measurement (Sakano et al., arXiv:1205.3005)."}, "notes": ["The bands, and so the gap, were made self-consistent with spin–orbit coupling, with no atom moved.", "The crystal has an inversion, which with time reversal keeps every level twofold, so no band's spins are split.", "Coordinates of k are in the reciprocal axes of the conventional cell.", "The remaining notes are on the crystal's structure and ground state.", "In a compound of low-spin Fe, Co or Ni without moments, the gap in r²SCAN+U can be too wide as well as too narrow."], "structure": {"cell": {"a": 5.174, "b": 6.442, "c": 8.911, "beta": 92.31}, "sites": [["Na", "4f", 0.2353, -0.0086, 0.2689], ["Co", "2e", 0.7901, 0.25, 0.1612], ["C", "2e", 0.7149, 0.25, 0.4175], ["As", "2e", 0.2864, 0.25, 0.9275], ["O", "2e", 0.1377, 0.25, 0.0917], ["O", "2e", 0.5326, 0.25, 0.311], ["O", "2e", 0.6138, 0.25, 0.9624], ["O", "2e", 0.6747, 0.25, 0.5532], ["O", "2e", 0.9424, 0.25, 0.3598], ["O", "4f", 0.2, 0.0465, 0.8176]], "relaxed_in": "r²SCAN+U (U = 2.3 eV on Co)", "starting_structure": "a calculated one from the Materials Project"}, "values": {"r²SCAN_gap_without_the_coupling_eV": 1.74, "r²SCAN_gap_with_the_coupling_eV": 1.74, "valence_top_at": "zone-boundary point k = (0.5, 0, 0)", "conduction_bottom_at": "Γ", "valence_spin_splitting_meV": 0, "valence_spin_splitting_coefficient_α_eV_Å": 0, "conduction_spin_splitting_meV": 0, "conduction_spin_splitting_coefficient_α_eV_Å": 0}, "ground_state": {"method": "r²SCAN+U", "program": "dft", "energy_above_hull_meV_per_atom": 4, "magnetic_order": "none"}, "notes_on_the_results": {"notes": ["Without the coupling, neither edge is a threefold level that lies clear of the other bands, so no split-off energy is given."]}, "run_times": {"this_property": ["r²SCAN single point (24 atoms, 36 k-points): 20 s on 4 vCPUs (Intel Xeon).", "r²SCAN single point (24 atoms, 120 k-points): 15 s on 16 vCPUs (Intel Xeon).", "r²SCAN single point with band energies, 2 runs (24 atoms, 36 k-points): 8 s (bands at 25 k-points) and 11 s (bands at 94 k-points) on 16 vCPUs (Intel Xeon).", "r²SCAN+SOC single point with band energies (24 atoms, 36 k-points, with a search for the band edges over many further k-points): 30 s on 16 vCPUs (Intel Xeon).", "Together these used 18 vCPU-minutes."]}}